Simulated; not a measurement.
{"formula": "C12H12N4", "space_group": "C2/c", "property": "Bader charges", "method": {"name": "r²SCAN+rVV10, with Bader's analysis of the density", "program": "our DFT code", "known_error": "In our tests on over 100 crystals, our DFT code's and VASP's mean charges of an element differed by 0.01 e in the median, and by about 0.3 e at most, in perchlorates, where our DFT code's match a calculation with all the electrons."}, "notes": ["Sites are numbered by element in the order of the structure's list, and are given only where an element's atoms differ by 0.05 e or more.", "A Bader charge is not an oxidation state: in a salt it's usually smaller, and in an alloy it also counts how the atoms share the space.", "Our own script averages the atoms' charges, and gives any maximum of the density on a bond between two like atoms of a non-metal or metalloid to those atoms."], "caution": "The crystal's structure or ground state is in some doubt; see the notes after the results.", "values": {"mean_charges_e": {"C": 0.12, "H": 0.19, "N": -0.91}, "charges_of_unlike_sites_e": {"C1": 0.4, "C2": 0.48, "C3": -0.06, "C4": -0.02, "C5": -0.05, "C6": -0.05, "H1": 0.44, "H2": 0.44, "H3": 0.1, "H4": 0.05, "H5": 0.05, "H6": 0.05, "N1": -0.58, "N2": -1.25}, "mean_basin_volumes_Å3": {"C": 10.4, "H": 5.4, "N": 13.8}}, "structure": {"cell": {"a": 22.104, "b": 5.761, "c": 8.047, "beta": 105.94}, "sites": [["C", "8f", 0.0726, 0.1416, 0.0843], ["C", "8f", 0.0981, 0.356, 0.0478], ["C", "8f", 0.1087, -0.0044, 0.2135], ["C", "8f", 0.1594, 0.416, 0.1429], ["C", "8f", 0.1688, 0.0588, 0.3069], ["C", "8f", 0.1938, 0.2706, 0.2706], ["H", "8f", 0.0172, 0.4642, 0.8816], ["H", "8f", 0.0773, 0.3369, 0.4184], ["H", "8f", 0.0882, 0.1672, 0.7382], ["H", "8f", 0.1786, 0.4197, 0.6161], ["H", "8f", 0.1961, 0.0552, 0.9071], ["H", "8f", 0.2407, 0.3236, 0.3432], ["N", "8f", 0.0117, 0.0958, 0.9849], ["N", "8f", 0.0639, 0.4956, 0.9192]], "relaxed_in": "r²SCAN+rVV10", "starting_structure": "a measured one from the Crystallography Open Database"}, "ground_state": {"method": "r²SCAN+rVV10", "program": "our DFT code", "energy_above_hull_meV_per_atom": 211, "magnetic_order": "none"}, "notes_on_the_results": {"notes": ["The remaining notes are on the crystal's structure and ground state.", "In our tests on crystals of molecules, so narrow a gap in r²SCAN+rVV10 was typically 25 to 40% narrower than HSE06's, which may itself be too narrow."]}, "run_times": {"this_property": ["Our DFT code, r²SCAN+rVV10 single point with Bader charges (56 atoms, 100 k-points): 90 s on 16 vCPUs (Intel Xeon)."]}}